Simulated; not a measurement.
{"material": "amorphous Hf₈₈Mg₁₂ oxide", "nominal_atomic_percent": {"Hf": 30.56, "Mg": 4.17, "O": 65.28}, "how_its_cells_were_made": "The learned potential PET-MAD-S 1.6 cooled 6 melts of about 99 atoms (starting temperature 4300 to 4500 K) at 96 to 890 K/ps, with its pressure corrected to DFT's, to 45% of their starting temperature, and then to 300 K in a few ps. VASP, in r²SCAN+rVV10 without spin, then relaxed each glass's atoms and volume at 0 K. Springs kept the hot anions from pairing. So fast a quench leaves more disorder than a real glass has, and the composition may really crystallise or unmix.", "cell": "Number 4 of 6. One cell's values scatter about the glass's.", "atoms_in_the_cell": {"Hf": 30, "Mg": 4, "O": 64}, "structure": {"method": "A learned potential's quench, last relaxed in r²SCAN+rVV10 by our DFT code.", "cubic_cell_side_angstrom": 10.566, "positions_angstrom": {"Hf": [[9.9, 1.4, 3.31], [8.35, 6.23, 6.93], [7.56, 10.26, 8.16], [2.26, 10.23, 0.66], [5.72, 8.25, 0.44], [1.82, 3.06, 6.56], [1.9, 2.49, 9.73], [1.23, 6.4, 5.44], [8.18, 5.93, 0.25], [4.13, 0.71, 7.75], [2.53, 0.49, 4.61], [5.2, 9.24, 5.34], [6.72, 3.32, 7.74], [6.58, 1.52, 5.17], [9.59, 8.89, 5.26], [0.21, 7.74, 2.02], [7.53, 9.36, 2.85], [3.62, 7.72, 3.11], [9.57, 10.48, 0.21], [7.47, 6.12, 3.33], [2.33, 2.7, 2.53], [5.15, 0.7, 1.77], [0.37, 0.35, 7.13], [2.82, 5.64, 8.37], [9.2, 3.42, 5.58], [10.48, 7.78, 9.14], [5.37, 4.12, 0.67], [4.88, 5.27, 5.56], [2.64, 5.59, 0.83], [5.68, 7.51, 8.01]], "Mg": [[7.93, 2.53, 0.26], [10.41, 4.48, 1.7], [2.76, 8.66, 8.18], [9.99, 4.25, 8.88]], "O": [[0.52, 2.11, 8.14], [0.72, 10.02, 5.26], [1.35, 4.28, 8.52], [9.18, 10.06, 6.9], [6.03, 2.3, 1.07], [7.93, 2.04, 6.6], [10.04, 7.26, 6.53], [9.19, 6.16, 8.8], [7.23, 7.53, 1.65], [3.04, 10.39, 9.29], [5.97, 1.38, 8.15], [3.83, 4.66, 9.91], [6.69, 3.81, 9.66], [5.67, 5.41, 3.84], [3.74, 4.13, 1.98], [6.08, 9.21, 9.19], [8.98, 1.37, 1.56], [1.29, 0.75, 2.81], [5.71, 3.3, 5.9], [6.87, 4.98, 1.57], [9.21, 4.12, 0.11], [0.31, 3.16, 3.03], [2.31, 0.9, 6.61], [9.16, 5.83, 2.35], [0.65, 9.05, 0.17], [7.5, 8.0, 7.25], [3.03, 6.33, 4.42], [8.78, 10.43, 4.14], [3.76, 1.21, 3.09], [5.53, 8.39, 3.42], [3.17, 4.68, 6.57], [6.51, 6.72, 9.83], [6.77, 10.26, 6.12], [0.72, 0.99, 10.52], [2.02, 7.06, 7.12], [8.02, 7.91, 4.27], [3.96, 7.26, 8.99], [3.28, 2.51, 8.22], [9.82, 7.06, 0.38], [8.92, 9.1, 9.38], [9.39, 9.29, 1.94], [2.08, 8.61, 2.13], [3.33, 9.22, 4.49], [1.28, 5.98, 2.17], [6.69, 9.98, 1.1], [4.56, 0.74, 5.6], [6.26, 0.37, 3.48], [6.22, 5.44, 7.29], [3.13, 1.63, 0.71], [0.27, 7.62, 4.11], [5.13, 7.25, 5.98], [1.61, 6.54, 9.85], [4.19, 9.59, 1.06], [0.9, 9.28, 8.13], [0.04, 1.97, 5.56], [2.48, 2.69, 4.64], [8.63, 4.16, 7.45], [8.38, 1.04, 9.48], [0.47, 4.58, 5.84], [4.37, 9.25, 7.22], [4.23, 6.84, 1.32], [1.49, 3.76, 0.71], [8.31, 5.28, 5.09], [8.21, 2.51, 4.09]]}}, "density": {"method": "The volume that VASP's r²SCAN+rVV10 gave after the learned potential's quench.", "known_error": "It was 4% from the measured density (root mean square) in 45 oxide glasses and dense films.", "g_per_cm3": 9.12}, "thermal_conductivity": {"method": "Calculated by the harmonic theory of Allen and Feldman, in r²SCAN+rVV10 without spin, by our plane-wave PAW DFT code. That relaxed the cell's atoms again at its volume, to 0.003 eV/Å, and found its force constants by perturbation theory, at 500 eV and Γ. They were interpolated to 4×4×4 wavevectors, with the long-ranged forces of the Born charges. A mode's diffusivity sums its couplings to the others by the heat flux, and we gave that sum's delta function a Gaussian's standard deviation of 1.2 meV, which is four spacings of the lower half of the modes. The modes have Bose–Einstein statistics, and the structure is frozen at every temperature. Anharmonicity, the long free paths of sound waves, any electrons' heat and a film's interfaces are left out.", "known_error": "It usually reads low, and it failed its check on films. For about 55 bulk oxide glasses at room temperature, it gave a median 0.8 of the measured value, and 0.65 to 1.1 for eight in ten. About a quarter of those were measured as diffusivities, which we multiplied by our own heat capacities. For 19 oxide and nitride films the median was 0.8 too, but that range was 0.5 to 1.6, and it predicted the changes between one laboratory's films no better than assuming none. In–Zn and In–Ga–Zn oxides read 0.45 to 0.75, and no oxide of Hf or Zr could be checked. Other temperatures are nearly unchecked, and the cold values can be much lower still, as Si₃N₄'s was at 100 K.", "at_300_k_w_per_m_k": 0.868, "along_x_y_and_z_at_300_k_w_per_m_k": [0.808, 0.861, 0.936], "by_temperature_w_per_m_k": {"100 K": 0.427, "150 K": 0.589, "200 K": 0.713, "250 K": 0.804, "300 K": 0.868, "400 K": 0.949, "500 K": 0.993, "600 K": 1.02}}, "dielectric_response": {"method": "Perturbation theory in r²SCAN+rVV10 by our DFT code, on a shifted 2×2×2 mesh, with the ions' part from the harmonic modes at Γ. One soft mode can dominate that part in a cell.", "known_error": "These weren't themselves checked against measurements. In 356 oxide cells both constants were a median 2% above those of a method in VASP, whose static constant erred by about 25% against measured oxides. That one was 1.6 to 1.8 times too high for five of nine films with much La or Zr, and only 0.4 to 0.6 of the four highest measured constants, those of Nb₂O₅, SrTa₂O₆, LaLuO₃ and a bismuth borate.", "electronic_dielectric_constant": 4.32, "static_dielectric_constant": 22.5, "mean_born_charges_e": {"Hf": 4.97, "Mg": 2.19, "O": -2.47}}, "notes_on_the_results": {"remarks": ["2 of the 6 melts showed Bragg peaks at first, and ended amorphous only when cooled again, faster."]}, "run_times": ["r²SCAN+rVV10 relaxation, perturbation theory with a field and Allen–Feldman sums in our DFT code (98 atoms): 799 s on 16 vCPUs (AMD EPYC)."]}